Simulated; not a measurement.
{"formula": "Mg2Rh4Ga3", "space_group": "C2/m", "property": "electric field gradients and quadrupole couplings", "method": {"name": "r²SCAN", "program": "dft", "known_error": "In our tests on 74 crystals, 83 quadrupole couplings of various elements lay typically 10% from the measured ones, and within 25% four times in five, though small ones can be far off."}, "notes": ["The gradients are for atoms at rest. Vzz is the tensor's principal value of largest size. A coupling is the size of eQVzz/h, for the isotope's tabulated quadrupole moment Q (Stone, IAEA, INDC(NDS)-0833, 2021). A site's number counts its element's sites in the structure's order."], "caution": "Some of these results are doubtful; see the notes after them.", "values": {"sites": {"Mg": {"Vzz_1e21_V_per_m2": 1.31, "asymmetry": 0.22, "isotope": "25Mg", "quadrupole_coupling_size_MHz": 6.28, "highest_NQR_line_MHz": 1.87}, "Rh1": {"Vzz_1e21_V_per_m2": 0.38, "asymmetry": 0.51}, "Rh2": {"Vzz_1e21_V_per_m2": -0.51, "asymmetry": 0.42}, "Ga1": {"Vzz_1e21_V_per_m2": -0.28, "asymmetry": 0.5, "Vzz_axis": "towards a neighbouring Rh", "isotope": "69Ga", "quadrupole_coupling_size_MHz": 1.16, "highest_NQR_line_MHz": 0.605}, "Ga2": {"Vzz_1e21_V_per_m2": -7.7, "asymmetry": 0.35, "Vzz_axis": "towards a neighbouring Rh", "isotope": "69Ga", "quadrupole_coupling_size_MHz": 31.9, "highest_NQR_line_MHz": 16.3}}}, "structure": {"cell": {"a": 7.539, "b": 4.318, "c": 8.22, "beta": 98.6}, "sites": [["Mg", "4i", 0.3737, 0, 0.2247], ["Rh", "4i", 0.0579, 0, 0.3257], ["Rh", "4i", 0.3158, 0, 0.8997], ["Ga", "2a", 0, 0, 0], ["Ga", "4i", 0.2601, 0, 0.596]], "relaxed_in": "r²SCAN", "starting_structure": "a calculated one from the Alexandria database"}, "ground_state": {"method": "r²SCAN", "program": "dft", "energy_above_hull_meV_per_atom": 57, "magnetic_order": "none"}, "notes_on_the_results": {"notes": ["At Ga1, a coarser mesh of k-points changes the gradient by 7%.", "By Löwdin's projections, Ga1's p orbital along the axis of Vzz holds 0.85 electrons, and the two across it 0.84 each on average; Ga2's p orbital along the axis of Vzz holds 0.88 electrons, and the two across it 0.75 each on average. These counts move charge from anions to cations, so they compare only between sites with like neighbours, and to about 0.03 electron. In our tests an imbalance of under 0.2 electron followed the gradient poorly.", "At Mg, Rh1 and Rh2, a coarser mesh of k-points may change the gradient by up to a quarter, or by 0.04 × 10²¹ V/m² where it is small."]}, "run_times": {"this_property": ["r²SCAN single point with electric field gradients, 2 runs (9 atoms): 39 s (1,575 k-points) and 57 s (3,249 k-points) on 16 vCPUs (AMD EPYC).", "r²SCAN single point (9 atoms, 720 k-points): 17 s on 16 vCPUs (AMD EPYC).", "Together these used 30 vCPU-minutes."]}}